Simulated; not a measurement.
{"series": "HfO2 with 2n Sc on cation sites and n anion vacancies, in a cell of 32 formula units, as a (001) film at 0% strain", "what_changes": "the number n", "about": "These values are gathered from the members' own records, and the series may have further members that aren't given here. A pair of members is compared in the methods that have both. The methods disagree on it if two put it in opposite orders, each by more than any stated margin, and it's otherwise too close to tell if one is within that margin. Signs are counted likewise. A percentage is null where the mean size is within the margin. Agreement between methods doesn't show that they're right.", "quantities": [{"quantity": "the monoclinic (P2₁/c) phase's energy over that of the polar phase in the film's named orientation, in meV per formula unit", "methods_and_checks": ["DFT, from structures that the learned potential PET-MAD proposed. Each semilocal functional has its own relaxations, and any other method is a single point on those of r²SCAN+rVV10. A film is a bulk cell, strained from its own composition's stress-free polar phase. This phase takes its lowest orientation on that plane in r²SCAN+rVV10, while the polar one that it's set against isn't turned. The other methods mostly keep that orientation, which needn't be their lowest. The nearest checks against measurements follow, for r²SCAN+rVV10. The tetragonal phase's energy over the monoclinic's at 0 K, against the heats of that change in hot HfO2 and ZrO2: 28% too high on 2 values (mark 30%); the change is 98% off. This missed our marks. Whether the dopants with which one lab found a high remanent polarisation (Y, La, Sr, Ba, Nd, Sm and Er) favour polar over monoclinic HfO2, at 6.25%, more than those with a low one (Al, Ga, In, Mg, Co and Ni): 42 of 42 pairs go the right way. This met our marks. The order within either group wasn't tested. Which way HfO2's phases move with more Y, Sr, Ba, Mg or Ce, against experiment: 5 of 6 go the right way. This met our marks. The wrong one is Mg's."], "members": [{"member": "n = 0 (Hf32O64)", "r²SCAN+rVV10": -38.9, "r²SCAN": -53.4, "PBEsol": -54.6, "LDA": -44.7, "HSE06": -58.1, "RPA@r²SCAN": -38.0}, {"member": "n = 1 (Hf30Sc2O63)", "r²SCAN+rVV10": -38.9, "r²SCAN": -52.8, "PBEsol": -53.3, "LDA": -43.6, "HSE06": -57.9}, {"member": "n = 2 (Hf28Sc4O62)", "r²SCAN": -48.6, "PBEsol": -48.4, "LDA": -38.2, "HSE06": -53.9}]}, {"quantity": "the tetragonal (P4₂/nmc) phase's energy over that of the polar phase in the film's named orientation, in meV per formula unit", "methods_and_checks": ["DFT, from structures that the learned potential PET-MAD proposed. Each semilocal functional has its own relaxations, and any other method is a single point on those of r²SCAN+rVV10. A film is a bulk cell, strained from its own composition's stress-free polar phase. This phase takes its lowest orientation on that plane in r²SCAN+rVV10, while the polar one that it's set against isn't turned. The other methods mostly keep that orientation, which needn't be their lowest. The nearest checks against measurements follow, for r²SCAN+rVV10. The tetragonal phase's energy over the monoclinic's at 0 K, against the heats of that change in hot HfO2 and ZrO2: 28% too high on 2 values (mark 30%); the change is 98% off. This missed our marks. Whether the dopants with which one lab found a high remanent polarisation (Y, La, Sr, Ba, Nd, Sm and Er) favour polar over monoclinic HfO2, at 6.25%, more than those with a low one (Al, Ga, In, Mg, Co and Ni): 42 of 42 pairs go the right way. This met our marks. The order within either group wasn't tested. Which way HfO2's phases move with more Y, Sr, Ba, Mg or Ce, against experiment: 5 of 6 go the right way. This met our marks. The wrong one is Mg's."], "members": [{"member": "n = 0 (Hf32O64)", "r²SCAN+rVV10": 85.8, "r²SCAN": 85.9, "PBEsol": 80.2, "LDA": 76.8, "HSE06": 81.2, "RPA@r²SCAN": 83.0}, {"member": "n = 1 (Hf30Sc2O63)", "note": "Its own record lists a doubt. The cell that is listed as tetragonal is so only on average. It has distorted with the cell's own period, and only 53% of the Hf and Zr that could have eight bonds keep them. An undistorted tetragonal phase would lie higher.", "r²SCAN+rVV10": 56.8, "r²SCAN": 55.8, "PBEsol": 50.5, "LDA": 48.7, "HSE06": 50.2}, {"member": "n = 2 (Hf28Sc4O62)", "note": "Its own record lists a doubt. The cell that is listed as tetragonal is so only on average. It has distorted with the cell's own period, and only 38% of the Hf and Zr that could have eight bonds keep them. An undistorted tetragonal phase would lie higher.", "r²SCAN": 16.7, "PBEsol": 13.6, "LDA": 10.0, "HSE06": 12.3}]}, {"quantity": "the best-oriented polar phase's energy over that of the polar phase in the film's named orientation, in meV per formula unit", "methods_and_checks": ["DFT, from structures that the learned potential PET-MAD proposed. Each semilocal functional has its own relaxations, and any other method is a single point on those of r²SCAN+rVV10. A film is a bulk cell, strained from its own composition's stress-free polar phase. This phase takes its lowest orientation on that plane in r²SCAN+rVV10, while the polar one that it's set against isn't turned. The other methods mostly keep that orientation, which needn't be their lowest. The nearest checks against measurements follow, for r²SCAN+rVV10. The tetragonal phase's energy over the monoclinic's at 0 K, against the heats of that change in hot HfO2 and ZrO2: 28% too high on 2 values (mark 30%); the change is 98% off. This missed our marks. Whether the dopants with which one lab found a high remanent polarisation (Y, La, Sr, Ba, Nd, Sm and Er) favour polar over monoclinic HfO2, at 6.25%, more than those with a low one (Al, Ga, In, Mg, Co and Ni): 42 of 42 pairs go the right way. This met our marks. The order within either group wasn't tested. Which way HfO2's phases move with more Y, Sr, Ba, Mg or Ce, against experiment: 5 of 6 go the right way. This met our marks. The wrong one is Mg's."]}, {"quantity": "the polar phase's gap, in eV", "methods_and_checks": ["DFT, from structures that the learned potential PET-MAD proposed. Each semilocal functional has its own relaxations, and any other method is a single point on those of r²SCAN+rVV10. A film is a bulk cell, strained from its own composition's stress-free polar phase. The gap counts a defect's level. The nearest checks against measurements follow. The HSE06 gap, against a film of Hf0.5Zr0.5O2: 6% too high on 1 value (mark 10%). This met our marks."], "members": [{"member": "n = 0 (Hf32O64)", "r²SCAN+rVV10": 4.97, "r²SCAN": 4.98, "PBEsol": 4.38, "LDA": 4.37, "HSE06": 6.14, "G₀W₀@r²SCAN": 6.47}, {"member": "n = 1 (Hf30Sc2O63)", "r²SCAN+rVV10": 3.89, "r²SCAN": 3.99, "PBEsol": 3.52, "LDA": 3.46, "HSE06": 5.06}, {"member": "n = 2 (Hf28Sc4O62)", "r²SCAN+rVV10": 4.33, "r²SCAN": 4.38, "PBEsol": 3.84, "LDA": 3.82, "HSE06": 5.44}], "agreement": {"margin": 0.03, "all methods": {"on_each_member's_sign": {"agree": 3, "disagree": 0}, "on_each_pair's_order": {"agree": 3, "disagree": 0}}, "r²SCAN against r²SCAN+rVV10": {"on_each_member's_sign": {"agree": 3, "disagree": 0}, "on_each_pair's_order": {"agree": 3, "disagree": 0}, "mean_difference": 0.0533, "mean_absolute_difference_as_percent_of_the_mean_size": 1.2, "mean_absolute_difference_in_changes_between_members_as_percent_of_their_mean_size": 8.3}, "PBEsol against r²SCAN+rVV10": {"on_each_member's_sign": {"agree": 3, "disagree": 0}, "on_each_pair's_order": {"agree": 3, "disagree": 0}, "mean_difference": -0.483, "mean_absolute_difference_as_percent_of_the_mean_size": 11.0, "mean_absolute_difference_in_changes_between_members_as_percent_of_their_mean_size": 20.4}, "LDA against r²SCAN+rVV10": {"on_each_member's_sign": {"agree": 3, "disagree": 0}, "on_each_pair's_order": {"agree": 3, "disagree": 0}, "mean_difference": -0.513, "mean_absolute_difference_as_percent_of_the_mean_size": 11.7, "mean_absolute_difference_in_changes_between_members_as_percent_of_their_mean_size": 15.7}, "HSE06 against r²SCAN+rVV10": {"on_each_member's_sign": {"agree": 3, "disagree": 0}, "on_each_pair's_order": {"agree": 3, "disagree": 0}, "mean_difference": 1.15, "mean_absolute_difference_as_percent_of_the_mean_size": 26.2, "mean_absolute_difference_in_changes_between_members_as_percent_of_their_mean_size": 5.6}}}, {"quantity": "the barrier to uniform reversal by the tetragonal structure, in meV per formula unit", "methods_and_checks": ["DFT, from structures that the learned potential PET-MAD proposed. Each semilocal functional has its own relaxations, and any other method is a single point on those of r²SCAN+rVV10. A film is a bulk cell, strained from its own composition's stress-free polar phase. A barrier is its top over the starting state, so it leaves out the larger climb from any lower structure on the way. Barriers have no measured values. The nearest checks against measurements follow, for r²SCAN+rVV10. The steepest slope of a uniform reversal's energy against its polarisation, on the route where it's least, against the coercive fields along c of (111) HfO2 films with Ce, Y or Zr: 7.7 times as large on 5 values (mark 50%). This missed our marks. Films switch by nuclei and moving walls."], "members": [{"member": "n = 0 (Hf32O64)", "r²SCAN+rVV10": 88.6, "r²SCAN": 87.1, "PBEsol": 82.9, "LDA": 83.2, "HSE06": 83.3, "RPA@r²SCAN": 88.2}, {"member": "n = 1 (Hf30Sc2O63)", "r²SCAN+rVV10": 70.4, "r²SCAN": 70.8, "PBEsol": 66.4, "LDA": 64.4, "HSE06": 66.5}, {"member": "n = 2 (Hf28Sc4O62)", "r²SCAN+rVV10": 59.0, "r²SCAN": 59.8, "PBEsol": 56.8, "LDA": 54.1, "HSE06": 56.8}], "agreement": {"margin": 2.0, "all methods": {"on_each_member's_sign": {"agree": 3, "disagree": 0}, "on_each_pair's_order": {"agree": 3, "disagree": 0}}, "r²SCAN against r²SCAN+rVV10": {"on_each_member's_sign": {"agree": 3, "disagree": 0}, "on_each_pair's_order": {"agree": 3, "disagree": 0}, "mean_difference": -0.1, "mean_absolute_difference_as_percent_of_the_mean_size": 1.2, "mean_absolute_difference_in_changes_between_members_as_percent_of_their_mean_size": 7.8}, "PBEsol against r²SCAN+rVV10": {"on_each_member's_sign": {"agree": 3, "disagree": 0}, "on_each_pair's_order": {"agree": 3, "disagree": 0}, "mean_difference": -3.97, "mean_absolute_difference_as_percent_of_the_mean_size": 5.5, "mean_absolute_difference_in_changes_between_members_as_percent_of_their_mean_size": 11.8}, "LDA against r²SCAN+rVV10": {"on_each_member's_sign": {"agree": 3, "disagree": 0}, "on_each_pair's_order": {"agree": 3, "disagree": 0}, "mean_difference": -5.43, "mean_absolute_difference_as_percent_of_the_mean_size": 7.5, "mean_absolute_difference_in_changes_between_members_as_percent_of_their_mean_size": 3.7}, "HSE06 against r²SCAN+rVV10": {"on_each_member's_sign": {"agree": 3, "disagree": 0}, "on_each_pair's_order": {"agree": 3, "disagree": 0}, "mean_difference": -3.8, "mean_absolute_difference_as_percent_of_the_mean_size": 5.2, "mean_absolute_difference_in_changes_between_members_as_percent_of_their_mean_size": 10.5}}}, {"quantity": "the barrier to uniform reversal across the cation planes, in meV per formula unit", "methods_and_checks": ["DFT, from structures that the learned potential PET-MAD proposed. Each semilocal functional has its own relaxations, and any other method is a single point on those of r²SCAN+rVV10. A film is a bulk cell, strained from its own composition's stress-free polar phase. A barrier is its top over the starting state, so it leaves out the larger climb from any lower structure on the way. Barriers have no measured values. The nearest checks against measurements follow, for r²SCAN+rVV10. The steepest slope of a uniform reversal's energy against its polarisation, on the route where it's least, against the coercive fields along c of (111) HfO2 films with Ce, Y or Zr: 7.7 times as large on 5 values (mark 50%). This missed our marks. Films switch by nuclei and moving walls."], "members": [{"member": "n = 0 (Hf32O64)", "r²SCAN+rVV10": 169.9, "r²SCAN": 184.3, "PBEsol": 172.6, "LDA": 168.7, "HSE06": 202.0, "RPA@r²SCAN": 181.5}, {"member": "n = 1 (Hf30Sc2O63)", "r²SCAN+rVV10": 168.4, "r²SCAN": 179.5, "PBEsol": 167.8, "LDA": 164.8, "HSE06": 194.9}, {"member": "n = 2 (Hf28Sc4O62)", "r²SCAN+rVV10": 158.1, "r²SCAN": 166.6, "PBEsol": 154.8, "LDA": 156.3, "HSE06": 180.0}], "agreement": {"margin": 2.0, "all methods": {"on_each_member's_sign": {"agree": 3, "disagree": 0}, "on_each_pair's_order": {"agree": 2, "disagree": 0, "too_close_to_tell": 1}}, "r²SCAN against r²SCAN+rVV10": {"on_each_member's_sign": {"agree": 3, "disagree": 0}, "on_each_pair's_order": {"agree": 2, "disagree": 0, "too_close_to_tell": 1}, "mean_difference": 11.3, "mean_absolute_difference_as_percent_of_the_mean_size": 6.8, "mean_absolute_difference_in_changes_between_members_as_percent_of_their_mean_size": 50.0}, "PBEsol against r²SCAN+rVV10": {"on_each_member's_sign": {"agree": 3, "disagree": 0}, "on_each_pair's_order": {"agree": 2, "disagree": 0, "too_close_to_tell": 1}, "mean_difference": -0.4, "mean_absolute_difference_as_percent_of_the_mean_size": 1.3, "mean_absolute_difference_in_changes_between_members_as_percent_of_their_mean_size": 50.8}, "LDA against r²SCAN+rVV10": {"on_each_member's_sign": {"agree": 3, "disagree": 0}, "on_each_pair's_order": {"agree": 2, "disagree": 0, "too_close_to_tell": 1}, "mean_difference": -2.2, "mean_absolute_difference_as_percent_of_the_mean_size": 1.3, "mean_absolute_difference_in_changes_between_members_as_percent_of_their_mean_size": 20.3}, "HSE06 against r²SCAN+rVV10": {"on_each_member's_sign": {"agree": 3, "disagree": 0}, "on_each_pair's_order": {"agree": 2, "disagree": 0, "too_close_to_tell": 1}, "mean_difference": 26.8, "mean_absolute_difference_as_percent_of_the_mean_size": 16.2, "mean_absolute_difference_in_changes_between_members_as_percent_of_their_mean_size": 86.4}}}, {"quantity": "the barrier on the lowest free path found, in meV per formula unit", "methods_and_checks": ["DFT, from structures that the learned potential PET-MAD proposed. Each semilocal functional has its own relaxations, and any other method is a single point on those of r²SCAN+rVV10. A film is a bulk cell, strained from its own composition's stress-free polar phase. A barrier is its top over the starting state, so it leaves out the larger climb from any lower structure on the way. On a free path the rows of atoms needn't reverse in step, so its barrier depends on the cell's size. The main method is r²SCAN+rVV10. The other methods have only the saddle that is highest in the main one. Barriers have no measured values. The nearest checks against measurements follow, for r²SCAN+rVV10. The steepest slope of a uniform reversal's energy against its polarisation, on the route where it's least, against the coercive fields along c of (111) HfO2 films with Ce, Y or Zr: 7.7 times as large on 5 values (mark 50%). This missed our marks. Films switch by nuclei and moving walls."], "members": [{"member": "n = 0 (Hf32O64)", "r²SCAN+rVV10": 38.2, "r²SCAN": 38.5, "PBEsol": 34.8, "LDA": 37.0, "HSE06": 40.7}, {"member": "n = 1 (Hf30Sc2O63)", "note": "Its own record lists a doubt. In PET-MAD the free path passes through a structure 52 meV per formula unit below both polar states. The barrier that is given counts from the start, and the climb out of that structure is larger.", "r²SCAN+rVV10": 33.2, "r²SCAN": 32.6, "PBEsol": 30.2, "LDA": 32.7, "HSE06": 34.4}, {"member": "n = 2 (Hf28Sc4O62)", "note": "Its own record lists a doubt. In PET-MAD the free path passes through a structure 47 meV per formula unit below both polar states. The barrier that is given counts from the start, and the climb out of that structure is larger.", "r²SCAN+rVV10": 26.7, "r²SCAN": 18.6, "PBEsol": 16.8, "LDA": 25.5, "HSE06": 18.8}], "agreement": {"margin": 2.0, "all methods": {"on_each_member's_sign": {"agree": 3, "disagree": 0}, "on_each_pair's_order": {"agree": 3, "disagree": 0}}, "r²SCAN against r²SCAN+rVV10": {"on_each_member's_sign": {"agree": 3, "disagree": 0}, "on_each_pair's_order": {"agree": 3, "disagree": 0}, "mean_difference": -2.8, "mean_absolute_difference_as_percent_of_the_mean_size": 9.2, "mean_absolute_difference_in_changes_between_members_as_percent_of_their_mean_size": 73.0}, "PBEsol against r²SCAN+rVV10": {"on_each_member's_sign": {"agree": 3, "disagree": 0}, "on_each_pair's_order": {"agree": 3, "disagree": 0}, "mean_difference": -5.43, "mean_absolute_difference_as_percent_of_the_mean_size": 16.6, "mean_absolute_difference_in_changes_between_members_as_percent_of_their_mean_size": 60.0}, "LDA against r²SCAN+rVV10": {"on_each_member's_sign": {"agree": 3, "disagree": 0}, "on_each_pair's_order": {"agree": 3, "disagree": 0}, "mean_difference": -0.967, "mean_absolute_difference_as_percent_of_the_mean_size": 3.0, "mean_absolute_difference_in_changes_between_members_as_percent_of_their_mean_size": 6.1}, "HSE06 against r²SCAN+rVV10": {"on_each_member's_sign": {"agree": 3, "disagree": 0}, "on_each_pair's_order": {"agree": 3, "disagree": 0}, "mean_difference": -1.4, "mean_absolute_difference_as_percent_of_the_mean_size": 11.8, "mean_absolute_difference_in_changes_between_members_as_percent_of_their_mean_size": 90.4}}}, {"quantity": "the polarisation that reverses by the tetragonal structure, in μC/cm²", "methods_and_checks": ["DFT, from structures that the learned potential PET-MAD proposed. Each semilocal functional has its own relaxations, and any other method is a single point on those of r²SCAN+rVV10. A film is a bulk cell, strained from its own composition's stress-free polar phase. The nearest checks against measurements follow, for r²SCAN+rVV10. The polarisation by the tetragonal route, against spontaneous ones inferred from Y-doped HfO2 films: 12% off on 3 values (mark 20%). This met our marks. That polarisation, against √3 times the remanent one of (111) HfO2 films with Ce, Y or Zr: 2.1 times as large on 5 values (mark 20%); the changes are 46% off; 2 of 2 go the right way. This missed our marks. A remanent value counts only the part of a film that is polar and switches."], "members": [{"member": "n = 0 (Hf32O64)", "r²SCAN+rVV10": 54.0, "r²SCAN": 52.1, "PBEsol": 54.4, "LDA": 56.8}, {"member": "n = 1 (Hf30Sc2O63)", "r²SCAN+rVV10": 50.3, "r²SCAN": 48.7, "PBEsol": 50.8, "LDA": 53.0}, {"member": "n = 2 (Hf28Sc4O62)", "r²SCAN+rVV10": 43.0, "r²SCAN": 41.8, "PBEsol": 43.6, "LDA": 45.2}], "agreement": {"margin": 0.3, "all methods": {"on_each_member's_sign": {"agree": 3, "disagree": 0}, "on_each_pair's_order": {"agree": 3, "disagree": 0}}, "r²SCAN against r²SCAN+rVV10": {"on_each_member's_sign": {"agree": 3, "disagree": 0}, "on_each_pair's_order": {"agree": 3, "disagree": 0}, "mean_difference": -1.57, "mean_absolute_difference_as_percent_of_the_mean_size": 3.2, "mean_absolute_difference_in_changes_between_members_as_percent_of_their_mean_size": 6.4}, "PBEsol against r²SCAN+rVV10": {"on_each_member's_sign": {"agree": 3, "disagree": 0}, "on_each_pair's_order": {"agree": 3, "disagree": 0}, "mean_difference": 0.5, "mean_absolute_difference_as_percent_of_the_mean_size": 1.0, "mean_absolute_difference_in_changes_between_members_as_percent_of_their_mean_size": 1.8}, "LDA against r²SCAN+rVV10": {"on_each_member's_sign": {"agree": 3, "disagree": 0}, "on_each_pair's_order": {"agree": 3, "disagree": 0}, "mean_difference": 2.57, "mean_absolute_difference_as_percent_of_the_mean_size": 5.2, "mean_absolute_difference_in_changes_between_members_as_percent_of_their_mean_size": 5.5}}}, {"quantity": "the polarisation that reverses across the cation planes, in μC/cm²", "methods_and_checks": ["DFT, from structures that the learned potential PET-MAD proposed. Each semilocal functional has its own relaxations, and any other method is a single point on those of r²SCAN+rVV10. A film is a bulk cell, strained from its own composition's stress-free polar phase. The nearest checks against measurements follow, for r²SCAN+rVV10. The polarisation by the tetragonal route, against spontaneous ones inferred from Y-doped HfO2 films: 12% off on 3 values (mark 20%). This met our marks. That polarisation, against √3 times the remanent one of (111) HfO2 films with Ce, Y or Zr: 2.1 times as large on 5 values (mark 20%); the changes are 46% off; 2 of 2 go the right way. This missed our marks. A remanent value counts only the part of a film that is polar and switches."], "members": [{"member": "n = 0 (Hf32O64)", "r²SCAN+rVV10": 68.1, "r²SCAN": 69.3, "PBEsol": 67.7, "LDA": 67.4}, {"member": "n = 1 (Hf30Sc2O63)", "r²SCAN+rVV10": 67.5, "r²SCAN": 68.6, "PBEsol": 67.2, "LDA": 67.0}, {"member": "n = 2 (Hf28Sc4O62)", "r²SCAN+rVV10": 70.4, "r²SCAN": 70.9, "PBEsol": 69.8, "LDA": 70.1}], "agreement": {"margin": 0.3, "all methods": {"on_each_member's_sign": {"agree": 3, "disagree": 0}, "on_each_pair's_order": {"agree": 3, "disagree": 0}}, "r²SCAN against r²SCAN+rVV10": {"on_each_member's_sign": {"agree": 3, "disagree": 0}, "on_each_pair's_order": {"agree": 3, "disagree": 0}, "mean_difference": 0.933, "mean_absolute_difference_as_percent_of_the_mean_size": 1.4, "mean_absolute_difference_in_changes_between_members_as_percent_of_their_mean_size": 24.1}, "PBEsol against r²SCAN+rVV10": {"on_each_member's_sign": {"agree": 3, "disagree": 0}, "on_each_pair's_order": {"agree": 3, "disagree": 0}, "mean_difference": -0.433, "mean_absolute_difference_as_percent_of_the_mean_size": 0.6, "mean_absolute_difference_in_changes_between_members_as_percent_of_their_mean_size": 10.3}, "LDA against r²SCAN+rVV10": {"on_each_member's_sign": {"agree": 3, "disagree": 0}, "on_each_pair's_order": {"agree": 3, "disagree": 0}, "mean_difference": -0.5, "mean_absolute_difference_as_percent_of_the_mean_size": 0.7, "mean_absolute_difference_in_changes_between_members_as_percent_of_their_mean_size": 13.8}}}]}